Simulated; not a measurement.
{"formula": "Ga4Al5", "space_group": "Cmmm", "property": "orbital make-up of the electronic states", "method": {"name": "r²SCAN, with Löwdin's projections of the states", "program": "our DFT code", "known_error": "In our tests on 61 crystals, our DFT code and VASP agreed within 0.05 eV on a centre and 1 point on a share nine times in ten, but another choice of orbitals often changes a share by 10 to 60% of itself, and typically moves a centre by 0.1 eV, or by 0.3 for an early metal's d and 0.7 for a metal's p."}, "notes": ["Our DFT code projects the states on free atoms' orbitals, made orthogonal by Löwdin's method, and our own script averages over energy, so counts and shares are approximate.", "A shell's centre is the mean energy of the middle 80% of its filled states, over all its element's atoms, and its marks are the means around their 10% and 90% points. Its count includes its share of the bonds, so a formally empty shell has one too.", "Energies are from the Fermi level, and states are counted down to −17 eV. A shell may have gaps between its marks, so its centre is a mean and needn't be a level. Weight in a distant band can pull a mark far out, and the centre too.", "Densities of states are of both spins, and are converged to about 5%, except beside narrow peaks and in dips. Those at the Fermi level are averaged over about 0.1 eV, so beside a steep edge they take in its tail.", "The rest of the states lies in shells that aren't named, such as most elements' outer s, or in no orbital, as between the atoms."], "values": {"filled_shells": {"Ga 4s": {"electrons_per_atom": 1.2, "centre_eV": -5.71, "lower_mark_eV": -10.3, "upper_mark_eV": -1.1}, "Ga 4p": {"electrons_per_atom": 2.0, "centre_eV": -4.21, "lower_mark_eV": -9.1, "upper_mark_eV": -0.7}, "Al 3p": {"electrons_per_atom": 2.0, "centre_eV": -4.67, "lower_mark_eV": -9.5, "upper_mark_eV": -0.9}}, "states_at_the_fermi_level_per_eV_per_atom": 0.37, "mean_states_per_eV_per_atom_in_ranges_from_the_fermi_level": {"−1.5 to 0 eV": 0.35, "−0.3 to 0 eV": 0.35, "0 to 0.3 eV": 0.37, "0 to 1.5 eV": 0.37}, "shares_at_the_fermi_level_percent": {"Ga 4p": 32, "Al 3p": 32, "Ga 4s": 12, "the rest": 23}, "states_at_the_fermi_level_per_eV_per_atom_of_its_element": {"Ga 4s": 0.1, "Ga 4p": 0.27, "Al 3p": 0.21}}, "structure": {"cell": {"a": 8.683, "b": 12.533, "c": 2.8}, "sites": [["Ga", "8p", 0.1684, 0.3435, 0], ["Al", "2c", 0.5, 0, 0.5], ["Al", "4h", 0.1643, 0, 0.5], ["Al", "4i", 0, 0.1588, 0]], "relaxed_in": "r²SCAN", "starting_structure": "a calculated one from the Alexandria database"}, "ground_state": {"method": "r²SCAN", "program": "our DFT code", "energy_above_hull_meV_per_atom": 74, "magnetic_order": "none"}, "notes_on_the_results": {"notes": ["Within 1.5 eV of the Fermi level the density of states, per eV and atom and averaged over about 0.1 eV, is highest (0.40) at the upper end of that range. Within 1.5 eV of the Fermi level it is lowest (0.31) at the lower end of that range.", "The remaining notes are on the crystal's structure and ground state.", "The crystal's relaxation began in space group C2/m with 9 atoms in the primitive cell, and ended within 0.03 Å of the higher symmetry of space group Cmmm."]}, "run_times": {"this_property": ["Our DFT code, r²SCAN single point with density of states (9 atoms, 325 k-points, 1,863-point k-mesh for the density of states): 18 s on 16 vCPUs (AMD EPYC)."]}}